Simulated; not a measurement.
{"formula": "ScAsO4", "space_group": "I4_1/amd", "property": "point defect", "of": {"defect": "interstitial Sc"}, "method": {"name": "HSE06 supercell at one k-point, with the atoms held where r²SCAN left them after a search in PBEsol, and corrected for its size", "program": "VASP 6.6.1, with our DFT code for the band gap and the permittivities, and pydefect 0.10.1 for the correction", "known_error": "This sort of defect wasn't checked systematically, but donors' levels deeper than 0.1 eV were 0.3 eV from measured ones on average, and anion vacancies' 0.5 eV."}, "notes": ["Charges from +3 to −1 were calculated, in a supercell of 72 atoms whose images lie 9.5 Å apart. There, at one mean-value k-point, away from Γ, VASP relaxed 14 defect structures with PBEsol, and then, with r²SCAN, the best at each charge that the defect held. A relaxation stops, often at its first step in the second functional, once it is predicted to gain under 4 meV more in the first or 8 meV in the second, and that gain is counted. One that runs out of steps may have up to 50 meV left. The size correction (after Kumagai and Oba) uses a static permittivity of 11.9 to 14.4 by axis.", "VASP then ran HSE06 on five of the defect's structures and on the perfect cell, with the atoms held. Those are the states that were stable in r²SCAN or might become so, with any other spin that lay lowest in PBEsol but that neither of the two could hold, and the hybrid hasn't tested any other charge. The valence-band top is the perfect cell's highest level, moved by r²SCAN's step from its k-point to the true top, and the gap of 6.0 eV is HSE06's by our DFT code.", "Where Sc has a partly filled d or f shell, its levels are less sure, since its structures and spins come from semilocal functionals, and a hybrid too can misplace such a shell.", "Only its likeliest places were calculated, so a lower one may have been missed. Only the nearest neighbours are listed, so longer bonds may be left out.", "The remaining notes are on the crystal's structure and ground state.", "The gap in r²SCAN is typically 20 to 30% too narrow, by our tests."], "caution": "Some of these results are doubtful; see the notes after them.", "structure": {"origin_choice": 2, "cell": {"a": 6.725, "c": 6.119}, "sites": [["Sc", "4a", 0, 0.75, 0.125], ["As", "4b", 0, 0.25, 0.375], ["O", "16h", 0, 0.0631, 0.1918]], "relaxed_in": "r²SCAN", "starting_structure": "a calculated one from the Materials Project"}, "values": {"host_band_gap_eV": 6.0, "stable_charges": [3, 1, -1], "transition_levels": [{"charges": "+3/+1", "above_valence_band_eV": 3.21, "below_conduction_band_eV": 2.79}, {"charges": "+1/-1", "above_valence_band_eV": 4.4, "below_conduction_band_eV": 1.6}]}, "ground_state": {"method": "r²SCAN", "program": "our DFT code", "energy_above_hull_meV_per_atom": 0, "magnetic_order": "none"}, "notes_on_the_results": {"notes": ["As the Fermi level rises through the gap, the defect's charge goes from +3 to +1, then −1. (+3/+1) lies 3.21 eV above the valence-band top and 2.79 eV below the conduction-band bottom. It takes more than one electron at once (negative U), and there the charge +2 lies 0.80 eV higher. (+1/−1) lies 4.40 eV above the valence-band top and 1.60 eV below the conduction-band bottom. It takes more than one electron at once (negative U), and there the charge 0 lies 0.26 eV higher.", "Counting from the valence-band top, the study from r²SCAN's energies, in the same gap, has (+3/+1) at 3.10 eV; (+1/−1) at 4.29 eV.", "At a charge of +3, it has 6 O at 2.02 to 2.16 Å. At a charge of +1, it has 5 O at 1.86 to 2.19 Å, and one As atom has moved 1.1 Å away from it. At a charge of −1, it has 6 O at 2.02 to 2.11 Å, and 2 As atoms have moved 0.8 to 0.9 Å away from it.", "HSE06 often makes so wide a gap too narrow, by a few tenths of an eV or, in the widest, by over 2 eV, so levels may lie further from one edge or both than is given, and one just inside the true gap may be missed."]}, "run_times": {"this_property": ["Our DFT code, r²SCAN single point (12 atoms, 4×4×4 k-mesh): 9 s on 4 vCPUs (Intel Xeon Platinum 8488C).", "Our DFT code, HSE06 single point with band energies (12 atoms, 32 k-points, bands at 1 k-point): 15 s on 16 vCPUs (AMD EPYC).", "Our DFT code, r²SCAN single point with band energies (12 atoms, 5×5×5 k-mesh, bands at 4 k-points): 7 s on 4 vCPUs (AMD EPYC).", "Our DFT code, r²SCAN DFPT Γ-point phonons, permittivity and Born charges with their ground state (12 atoms, 4×4×4 k-mesh, further k-points of its own for the field's response): 42 s on 4 vCPUs (Intel Xeon 6975P-C).", "pydefect, finite-size charge corrections, 19 runs: 1 to 3 s each on 4 vCPUs, summing to 44 s.", "Its runs, timed or not, include those on the perfect crystal, and the semilocal search for the defect's structures."]}}